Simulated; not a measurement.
{"material": "I4/mmm WSi₂(001) on P3₁21 IrGe₄(10-11)", "family": "joints between two conductors", "design": {"substrate": "IrGe4", "film": "WSi2", "fit": 1}, "method": "One abrupt interface between two stoichiometric slabs in vacuum, at 0 K, with the film strained to the substrate. Indices are on the axes of each space group's standard setting. Each crystal was relaxed beforehand in r²SCAN+rVV10 in VASP. The learned potential PET-MAD ranked its faces and endings, and with D3 chose the arrangement, and but for magnetic metals and some other magnets set the film's thinning and inner displacements and each slab's far face, which DFT holds as they are. r²SCAN+rVV10 in our DFT code (PAW, 480 eV, dipole correction) relaxed up to 6 Å on each side of the interface, and the same atoms of each slab alone, for up to three pairs of endings. The values are those of the pair with the highest work of separation less the cost of its two cuts, which is the potential's less what the bare slabs gain in DFT.", "check_against_measurements": {"summary": "The works were compared with published values for 30 pairs. The 6 pairs of solid elements, whose values rest on estimated surface energies, were 0.27 J/m² off (root mean square), but the 24 of a metal on a carbide, nitride or boride, mostly measured as liquid drops and then raised by 28% (the median by which the solid metals' calculated surface energies exceed their liquids' measured surface tensions), were 1.3 J/m² too high on average, and their differences hardly beat predicting none (1.15 against 1.26 J/m²). The work functions of 41 faces, nearly all of elements, were 0.31 eV off, and 0.11 eV too low on average. Works between other compounds, and the distance, are unchecked. About a fifth of the library was added after this comparison: most of its magnets, ordered alloys and semimetals, every crystal of over 24 atoms, and those with Pr, Nd or a noble gas.", "properties": {"work of separation": {"bar": "missed, with an error in a change of 1.18 J/m², against a bar of 0.45 and 1.44 for predicting no change", "least_change_taken_as_resolved": "1.45 J/m²"}, "contact potential": {"bar": "missed, with an error in a change of 0.41 eV, against a bar of 0.30 and 0.82 for predicting no change", "least_change_taken_as_resolved": "0.45 eV"}}}, "warnings": ["Nothing tests how far the two crystals would react in time, or whether this interface could be grown. Other faces, endings or oxygen contents can give very different values."], "substrate": {"formula": "IrGe4", "space_group": "P3_121", "lattice_lengths_A": [6.206, 6.206, 7.779], "face": "(10-11)", "cells_in_the_ending": 1, "outer_planes_before_relaxing": "Ge₃, Ge at 0.5 Å, Ir₃ at 1.1 Å, Ge at 1.7 Å", "on_the_relaxed_bare_face": "each element's outermost atom lies at a depth of 0.0 Å for Ge and 1.0 Å for Ir", "bare_work_function_eV": 4.65}, "film": {"formula": "WSi2", "space_group": "I4/mmm", "lattice_lengths_A": [3.204, 3.204, 7.795], "face": "(001)", "cells_in_the_ending": 1, "outer_planes_before_relaxing": "Si, W at 1.3 Å, Si at 2.6 Å", "on_the_relaxed_bare_face": "each element's outermost atom lies at a depth of 0.0 Å for Si and 1.3 Å for W", "note": "The lattice lengths are the unstrained crystal's, and the bare levels the strained film's.", "bare_work_function_eV": 4.66}, "fit": "6 cells of WSi₂(001) on 1 of IrGe₄(10-11), with [010] along [1-210], in 58.7 Å² and 99 atoms; the film is strained by −1.6% and −3.1% in the plane and +1.0% along its normal", "values": {"work_of_separation_J_per_m2": 3.12, "shortest_distance_across_A": 2.37, "contact_potential_eV": 0.0}, "standard_errors": {}, "definitions": {"work_of_separation_J_per_m2": "The energy to part the interface into two relaxed slabs, with the film still strained.", "shortest_distance_across_A": "The shortest distance between an atom of the substrate and one of the film.", "contact_potential_eV": "The film's work function less the substrate's, on the bare faces that join."}, "search": ["the learned potential PET-MAD, with D3's dispersion, relaxed 32 placings of 2 pairs of endings, and has a work of separation of 2.77 J/m² for this one", "IrGe₄ ends, before relaxing and in one cell of its face, in Ge₃, Ge at 0.5 Å, Ir₃ at 1.1 Å, Ge at 1.7 Å", "WSi₂ ends, before relaxing and in one cell of its face, in Si, W at 1.3 Å, Si at 2.6 Å"], "other_endings": ["in the same DFT with IrGe₄ ending in Ge₄, Ge₃ at 1.2 Å, Ge at 1.6 Å, Ir₃ at 2.2 Å, which ranks 1.04 J/m² behind: contact potential −0.14 eV and work of separation 2.06 J/m², with a bare work function of 4.80 eV for IrGe₄ and Si–Ge nearest across (its joined cell's furthest atom, of Ge, moved 0.89 Å)"], "bonding": "shortest distance across 2.37 Å (Si–Ge, the film's atom first); contacts within 1.17 times their covalent radii and 0.7 Å of both atoms' shortest: Si–Ge 15.3 per nm² at 2.37–2.68 Å, Si–Ir 5.1 per nm² at 2.42–2.51 Å, W–Ge 6.8 per nm² at 2.73–2.95 Å", "structure": {"cell_A": [[6.206, 0.0, 0.0], [-3.103, 9.455, 0.0], [0.0, 0.0, 38.4]], "symbols": "Ge Ge Ge Ge Ge Ge Ge Ge Ir Ir Ir Ge Ge Ge Ge Ge Ge Ge Ge Ge Ge Ge Ge Ir Ir Ir Ge Ge Ge Ge Ge Ge Ge Ge Ge Ge Ge Ge Ir Ir Ir Ge Ge Ge Ge Si W Si Si W Si Si W Si Si W Si Si W Si Si W Si Si W Si Si W Si Si W Si Si W Si Si W Si Si W Si Si W Si Si W Si Si W Si Si W Si Si W Si Si W Si", "substrate_atoms": 45, "positions_from_the_learned_potential_A": [[0.69, 6.22, 7.06], [3.25, 8.84, 7.03], [-0.42, 8.54, 7.51], [4.15, 1.26, 7.15], [3.15, 6.46, 8.22], [1.82, 3.15, 8.78], [-1.09, 4.59, 8.56], [0.05, 1.35, 8.92], [-2.09, 8.57, 9.53], [1.16, 5.45, 9.55], [4.06, 2.45, 9.59], [3.32, 0.07, 9.84], [-0.94, 6.59, 10.45], [1.93, 7.71, 10.42], [3.35, 4.74, 10.61], [0.84, 0.25, 11.72], [2.62, 2.27, 11.71], [-0.73, 2.28, 11.71], [0.78, 4.32, 11.74], [0.23, 9.37, 12.86], [-1.19, 6.29, 12.97], [2.17, 7.41, 12.99], [3.24, 4.5, 13.33], [4.09, 2.18, 13.86], [-1.97, 8.53, 13.93], [0.98, 5.43, 14.01], [0.12, 3.15, 14.6], [5.3, 0.22, 14.84], [1.94, 1.31, 14.94], [0.24, 7.7, 15.02], [3.92, 3.3, 16.12], [-0.42, 5.4, 16.23], [2.38, 5.38, 16.16], [-2.21, 7.36, 16.17], [0.27, 2.84, 17.27], [1.77, 9.22, 17.31], [2.14, 0.98, 17.47], [0.2, 7.65, 18.58], [1.0, 5.22, 18.34], [4.24, 2.14, 18.34], [-2.14, 8.45, 18.37], [2.91, 6.51, 19.22], [2.28, 3.32, 19.23], [-0.93, 4.11, 19.4], [5.89, 0.71, 19.52], [-2.11, 8.4, 31.37], [2.54, 6.83, 30.03], [-2.11, 8.4, 28.78], [2.54, 6.83, 27.46], [-2.11, 8.41, 26.15], [2.54, 6.84, 24.85], [-2.12, 8.41, 23.52], [2.53, 6.85, 22.23], [-1.94, 8.39, 20.82], [0.99, 8.4, 31.37], [-0.56, 6.83, 30.03], [0.99, 8.4, 28.78], [-0.56, 6.83, 27.46], [0.99, 8.41, 26.15], [-0.56, 6.83, 24.85], [1.0, 8.41, 23.53], [-0.56, 6.82, 22.31], [0.93, 8.38, 20.87], [0.99, 2.1, 31.37], [5.64, 0.53, 30.03], [0.99, 2.1, 28.78], [5.64, 0.53, 27.46], [0.99, 2.1, 26.15], [5.64, 0.52, 24.85], [0.98, 2.1, 23.52], [5.64, 0.51, 22.22], [1.06, 2.1, 20.95], [4.1, 2.1, 31.37], [2.54, 0.53, 30.03], [4.09, 2.1, 28.78], [2.54, 0.53, 27.46], [4.09, 2.1, 26.15], [2.54, 0.53, 24.85], [4.11, 2.11, 23.51], [2.55, 0.53, 22.3], [4.02, 2.02, 20.85], [0.99, 5.25, 31.37], [-0.56, 3.68, 30.03], [0.99, 5.25, 28.78], [-0.56, 3.68, 27.46], [0.99, 5.26, 26.15], [-0.56, 3.67, 24.84], [1.0, 5.25, 23.52], [-0.56, 3.67, 22.2], [0.96, 5.34, 20.85], [4.1, 5.25, 31.37], [2.54, 3.68, 30.03], [4.09, 5.25, 28.78], [2.54, 3.68, 27.46], [4.09, 5.26, 26.15], [2.54, 3.68, 24.85], [4.09, 5.25, 23.54], [2.54, 3.7, 22.23], [4.07, 5.32, 21.01]], "relaxed_positions_A": [[0.69, 6.22, 7.06], [3.25, 8.84, 7.03], [-0.42, 8.54, 7.51], [4.15, 1.26, 7.15], [3.15, 6.46, 8.22], [1.82, 3.15, 8.78], [-1.09, 4.59, 8.56], [0.05, 1.35, 8.92], [-2.09, 8.57, 9.53], [1.16, 5.45, 9.55], [4.06, 2.45, 9.59], [3.32, 0.07, 9.84], [-0.94, 6.59, 10.45], [1.93, 7.71, 10.42], [3.35, 4.74, 10.61], [0.84, 0.25, 11.72], [2.62, 2.27, 11.71], [-0.73, 2.28, 11.71], [0.78, 4.32, 11.74], [0.23, 9.37, 12.86], [-1.19, 6.29, 12.97], [2.17, 7.41, 12.99], [3.24, 4.5, 13.33], [4.09, 2.18, 13.86], [-1.97, 8.53, 13.93], [0.98, 5.43, 14.01], [0.12, 3.15, 14.57], [5.3, 0.21, 14.86], [1.93, 1.32, 14.94], [0.24, 7.71, 14.98], [3.92, 3.27, 16.13], [-0.38, 5.41, 16.24], [2.41, 5.38, 16.19], [-2.2, 7.36, 16.2], [0.27, 2.9, 17.31], [1.81, 9.26, 17.31], [2.12, 1.04, 17.47], [0.19, 7.68, 18.49], [1.0, 5.24, 18.36], [4.21, 2.15, 18.37], [-2.13, 8.49, 18.39], [2.81, 6.66, 19.31], [2.44, 3.54, 19.37], [-0.86, 4.06, 19.47], [5.91, 0.75, 19.54], [-2.1, 8.42, 31.44], [2.55, 6.85, 30.1], [-2.1, 8.42, 28.85], [2.55, 6.85, 27.53], [-2.1, 8.43, 26.22], [2.55, 6.85, 24.89], [-2.13, 8.43, 23.56], [2.55, 6.87, 22.24], [-1.82, 8.44, 20.79], [1.0, 8.42, 31.44], [-0.55, 6.85, 30.1], [1.0, 8.42, 28.85], [-0.55, 6.85, 27.53], [1.0, 8.43, 26.22], [-0.55, 6.86, 24.89], [1.02, 8.43, 23.57], [-0.55, 6.85, 22.35], [0.93, 8.39, 20.87], [1.0, 2.12, 31.44], [5.66, 0.55, 30.1], [1.0, 2.12, 28.85], [5.66, 0.55, 27.53], [1.0, 2.12, 26.22], [5.65, 0.55, 24.88], [0.99, 2.13, 23.56], [5.65, 0.53, 22.25], [1.07, 2.12, 20.98], [4.11, 2.12, 31.44], [2.55, 0.55, 30.1], [4.11, 2.12, 28.85], [2.55, 0.55, 27.53], [4.1, 2.12, 26.22], [2.55, 0.55, 24.89], [4.12, 2.13, 23.55], [2.55, 0.55, 22.34], [3.99, 1.97, 20.86], [1.0, 5.27, 31.44], [-0.55, 3.7, 30.1], [1.0, 5.27, 28.85], [-0.55, 3.7, 27.53], [1.0, 5.28, 26.22], [-0.55, 3.7, 24.88], [1.01, 5.27, 23.56], [-0.56, 3.68, 22.24], [0.93, 5.39, 20.87], [4.11, 5.27, 31.44], [2.55, 3.7, 30.1], [4.11, 5.27, 28.85], [2.55, 3.7, 27.53], [4.1, 5.28, 26.22], [2.55, 3.69, 24.88], [4.1, 5.27, 23.57], [2.55, 3.72, 22.25], [4.1, 5.35, 21.02]], "largest_force_eV_per_A": 0.073}, "run_times": ["structure search with the learned potential PET-MAD and D3 (99 atoms): 173 s on 16 vCPUs (AMD EPYC).", "r²SCAN+rVV10 relaxation of a slab in our DFT code, 5 runs (45 to 99 atoms): 32 to 895 s each on 16 vCPUs (AMD EPYC, Intel Xeon).", "r²SCAN+rVV10 single point of a slab in our DFT code, 5 runs (45 to 99 atoms): 44 to 176 s each on 16 vCPUs (AMD EPYC, Intel Xeon)."]}